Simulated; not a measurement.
{"formula": "Ce2PdIn8", "space_group": "P4/mmm", "property": "orbital make-up of the electronic states", "method": {"name": "r²SCAN, with Löwdin's projections of the states", "program": "our DFT code", "known_error": "In our tests on 61 crystals, our DFT code and VASP agreed within 0.05 eV on a centre and 1 point on a share nine times in ten, but another choice of orbitals often changes a share by 10 to 60% of itself, and typically moves a centre by 0.1 eV, or by 0.3 for an early metal's d and 0.7 for a metal's p."}, "notes": ["Our DFT code projects the states on free atoms' orbitals, made orthogonal by Löwdin's method, and our own script averages over energy, so counts and shares are approximate.", "A shell's centre is the mean energy of the middle 80% of its filled states, over all its element's atoms, and its marks are the means around their 10% and 90% points. Its count includes its share of the bonds, so a formally empty shell has one too.", "Energies are from the Fermi level, and states are counted down to −12 eV, or −17 for Ce 5d, In 5s and In 5p. A shell may have gaps between its marks, so its centre is a mean and needn't be a level. Weight in a distant band can pull a mark far out, and the centre too.", "Densities of states are of both spins, and are converged to about 5%, except beside narrow peaks and in dips. Those at the Fermi level are averaged over about 0.1 eV, so beside a steep edge they take in its tail.", "The rest of the states lies in shells that aren't named, such as most elements' outer s, or in no orbital, as between the atoms. Most metals' empty p shells aren't projected on, so their neighbours' counts and shares take in part of that weight.", "The d shell of Ce is wide enough to take in part of the neighbours' states, so its weight in the filled states and at the Fermi level can be too high.", "These states are calculated without spin–orbit coupling, which would split Ce 4f and In 5p.", "The remaining notes are on the crystal's structure and ground state.", "r²SCAN leaves the 4f electron of trivalent Ce at the Fermi level, which can make an insulator a metal. A partly filled 4f shell has several states in r²SCAN, and a calculation can end in one that is up to 0.1 eV per atom above the lowest.", "r²SCAN can give a metal moments that are too large, or that the real one lacks, and can choose the wrong order."], "structure": {"cell": {"a": 4.729, "c": 12.185}, "sites": [["Ce", "2g", 0, 0, 0.3092], ["Pd", "1a", 0, 0, 0], ["In", "2e", 0, 0.5, 0.5], ["In", "2h", 0.5, 0.5, 0.3065], ["In", "4i", 0, 0.5, 0.1231]], "relaxed_in": "r²SCAN", "starting_structure": "a calculated one from the Materials Project"}, "values": {"filled_shells": {"Ce 5d": {"electrons_per_atom": 2.6, "centre_eV": -2.31, "lower_mark_eV": -5.9, "upper_mark_eV": -0.5}, "Ce 4f": {"electrons_per_atom": 1.1, "centre_eV": -0.44, "lower_mark_eV": -1.2, "upper_mark_eV": -0.1}, "Pd 4d": {"electrons_per_atom": 9.3, "centre_eV": -3.63, "lower_mark_eV": -4.9, "upper_mark_eV": -2.4}, "In 5s": {"electrons_per_atom": 1.1, "centre_eV": -5.48, "lower_mark_eV": -8.1, "upper_mark_eV": -2.1}, "In 5p": {"electrons_per_atom": 1.8, "centre_eV": -2.92, "lower_mark_eV": -6.9, "upper_mark_eV": -0.7}}, "states_at_the_fermi_level_per_eV_per_atom": 0.49, "mean_states_per_eV_per_atom_in_ranges_from_the_fermi_level": {"−1.5 to 0 eV": 0.59, "−0.3 to 0 eV": 0.51, "0 to 0.3 eV": 0.64, "0 to 1.5 eV": 1.41}, "shares_at_the_fermi_level_percent": {"In 5p": 35, "Ce 4f": 33, "Ce 5d": 17, "In 5s": 10, "Pd 4d": 3, "the rest": 2}, "states_at_the_fermi_level_per_eV_per_atom_of_its_element": {"Ce 5d": 0.46, "Ce 4f": 0.89, "Pd 4d": 0.16, "In 5s": 0.066, "In 5p": 0.24}}, "ground_state": {"method": "r²SCAN", "program": "our DFT code", "energy_above_hull_meV_per_atom": 0, "magnetic_order": "antiferromagnetic"}, "notes_on_the_results": {"notes": ["Within 1.5 eV of the Fermi level the density of states, per eV and atom and averaged over about 0.1 eV, is highest (3.24) at +1.35 eV. Within 1.5 eV of the Fermi level it is lowest (0.40) at −0.85 eV."]}, "run_times": {"this_property": ["Our DFT code, r²SCAN single point with density of states (22 atoms, 6×6×6 k-mesh, 10×10×10 k-mesh for the density of states, spin-polarised): 2.5 min on 16 vCPUs (AMD EPYC)."]}}